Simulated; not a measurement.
{"formula": "CrFe2SnC", "space_group": "C2/m", "property": "magnetic moments under pressure", "method": {"name": "r²SCAN, from cells of slightly less and more volume with the shape and atoms relaxed, at 0 K", "program": "dft", "known_error": "In our tests of r²SCAN on three strongly magnetic metals, the net moment's fall with pressure was within 12% of the measured one in two of them, but three times too small in YFe₂, and in 29 crystals whose d ln m/d ln V was 1 or more, another meta-GGA found no magnetic order in half, and typically differed by a factor of two in the rest."}, "notes": ["The values leave out spin–orbit coupling.", "The remaining notes are on the crystal's structure and ground state.", "r²SCAN puts the magnetic metals Cr, Fe and Co too low in energy beside many of their compounds, so one that has been made can seem unstable, most of all where that element is among its competing phases. r²SCAN puts grey tin, the reference for Sn, about 0.1 eV per atom too far below white tin, the metal (against the real difference in Mehl et al., arXiv:2010.07168). So a metal's formation energy can be about 0.1 eV too high for each Sn atom, as our fit to measured intermetallics also finds, with a wide scatter. That changes its energy above the hull only where elemental Sn is a competing phase.", "r²SCAN can give a metal moments that are too large, or that the real one lacks, and can choose the wrong order."], "structure": {"cell": {"a": 5.719, "b": 5.438, "c": 4.095, "beta": 92.19}, "sites": [["Cr", "2a", 0, 0, 0], ["Fe", "4f", 0.25, 0.25, 0.5], ["Sn", "2b", 0, 0.5, 0], ["C", "2c", 0, 0, 0.5]], "relaxed_in": "r²SCAN", "starting_structure": "a calculated one from the Alexandria database"}, "values": {"log_moment_slope_with_log_volume": 1.4, "hydrostatic_bulk_modulus_GPa": 125}, "ground_state": {"method": "r²SCAN", "program": "dft", "energy_above_hull_meV_per_atom": 130, "magnetic_order": "antiferromagnetic"}, "notes_on_the_results": {"notes": ["With 2% less and more volume (steps of 0.02 in ln V), and the shape and atoms relaxed, in the same magnetic order, the pressure changes by +2.55 and −2.43 GPa, which is a bulk modulus of 125 GPa. Each 1% of volume changes a by 0.38%, b by 0.20% and c by 0.42%, and the angles too.", "The integral of the spin density's size, which is 1.68 μB per atom, changes by −2.99% when squeezed and by +2.61% when stretched, so d ln m/d ln V is 1.40.", "The remaining notes are on the crystal's structure and ground state.", "The crystal's relaxation began in space group P4/mmm with 5 atoms in the primitive cell, and didn't keep that symmetry."]}, "run_times": {"this_property": ["r²SCAN relaxation in a fixed cell, 9 runs (10 atoms, 700 k-points, spin-polarised, 1 step): 15 to 45 s each on 16 vCPUs (Intel Xeon), summing to 3.7 min."]}}